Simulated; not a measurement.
{"formula": "Cs2Ga2Sb2O7", "space_group": "P-3m1", "property": "effective masses", "method": {"name": "r²SCAN without spin–orbit coupling or phonons, as the bare bands' conductivity masses, averaged over each edge's carriers at 300 K", "program": "The DFT code and BoltzTraP2 26.3.1", "known_error": "We have no test on bands as narrow as its holes', whose masses depend strongly on the functional, and whose real carriers often hop as small polarons, while in our tests the electrons' masses of 12 semiconductors were 8% off HSE06's."}, "notes": ["A carrier's mass is the harmonic mean over directions.", "The distance to the next band is the least at one k-point, among the states within 0.1 eV of the edge.", "Coordinates of k are in the reciprocal axes of the conventional cell.", "The remaining notes are on the crystal's structure and ground state.", "The gap in r²SCAN is typically 20 to 30% too narrow, by our tests."], "structure": {"cell": {"a": 5.815, "c": 9.099}, "sites": [["Cs", "2d", "1/3", "2/3", 0.4043], ["Ga", "2c", 0, 0, 0.1958], ["Sb", "2d", "1/3", "2/3", 0.8468], ["O", "1a", 0, 0, 0], ["O", "6i", 0.1711, 0.8289, 0.7281]], "relaxed_in": "r²SCAN", "starting_structure": "a calculated one, made by putting other elements into a structure from the Materials Project or the Crystallography Open Database and relaxing it with the learned potential PET-OMat"}, "values": {"electron_mass_mₑ": 0.9, "electron_masses_by_direction_mₑ": {"in the ab plane": 0.74, "along c": 1.6}, "electron_density_of_states_mass_mₑ": 1.4, "effective_density_of_conduction_states_at_300_K_per_cm3": 4.3e+19, "conduction_bottom_at": "K", "distance_to_the_next_conduction_band_eV": 0.99, "hole_mass_mₑ": 16, "hole_masses_by_direction_mₑ": {"in the ab plane": 14, "along c": 21}, "hole_density_of_states_mass_mₑ": 27, "effective_density_of_valence_states_at_300_K_per_cm3": 3.5e+21, "valence_top_at": "near k = (0.25, 0, 0.07)", "distance_to_the_next_valence_band_eV": 0.0}, "ground_state": {"method": "r²SCAN", "program": "dft", "energy_above_hull_meV_per_atom": 0, "magnetic_order": "none"}, "run_times": {"this_property": ["r²SCAN single point with band energies, 3 runs (13 atoms, 36 k-points): from 11 s (bands at 1 k-point) to 18 s (bands at 48 k-points) on 4 vCPUs (Intel Xeon), summing to 42 s.", "r²SCAN single point with band energies, 3 runs (13 atoms, 36 k-points): from 11 s to 17 s (both of those: bands at 320 k-points) on 16 vCPUs, summing to 43 s.", "BoltzTraP2, band interpolation and Boltzmann transport (13 atoms, 6 bands, 182 irreducible k-points): 6 s on 4 vCPUs (AMD EPYC).", "Together these used 15 vCPU-minutes."]}}